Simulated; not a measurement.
{"formula": "C5H4O2N2", "space_group": "P2_1", "property": "Bader charges", "method": {"name": "r²SCAN+rVV10, with Bader's analysis of the density", "program": "our DFT code", "known_error": "In our tests on over 100 crystals, our DFT code's and VASP's mean charges of an element differed by 0.01 e in the median, and by about 0.3 e at most, in perchlorates, where our DFT code's match a calculation with all the electrons."}, "notes": ["Sites are numbered by element in the order of the structure's list, and are given only where an element's atoms differ by 0.05 e or more.", "A Bader charge is not an oxidation state: in a salt it's usually smaller, and in an alloy it also counts how the atoms share the space.", "Our own script averages the atoms' charges, and gives any maximum of the density on a bond between two like atoms of a non-metal or metalloid to those atoms.", "The remaining notes are on the crystal's structure and ground state.", "In a crystal of molecules, the gap in r²SCAN+rVV10 was typically 35 to 45% narrower than by G₀W₀ in our tests."], "values": {"mean_charges_e": {"C": 0.79, "H": 0.27, "O": -1.23, "N": -1.28}, "charges_of_unlike_sites_e": {"C1": 0.58, "C2": 0.55, "C3": 0.57, "C4": 0.55, "C5": 1.72, "H1": 0.1, "H2": 0.17, "H3": 0.64, "H4": 0.15, "N1": -1.24, "N2": -1.32}, "mean_basin_volumes_Å3": {"C": 8.0, "H": 4.5, "O": 16.7, "N": 15.0}}, "structure": {"cell": {"a": 3.537, "b": 11.146, "c": 6.169, "beta": 94.07}, "sites": [["C", "2a", 0.0761, 0, 0.0327], ["C", "2a", 0.1537, 0.1147, 0.9566], ["C", "2a", 0.2779, 0.9178, 0.7247], ["C", "2a", 0.3534, 0.0314, 0.6458], ["C", "2a", 0.3574, 0.8073, 0.5971], ["H", "2a", 0.0404, 0.4881, 0.8106], ["H", "2a", 0.0973, 0.1943, 0.0496], ["H", "2a", 0.404, 0.252, 0.6581], ["H", "2a", 0.468, 0.0458, 0.4898], ["O", "2a", 0.271, 0.7074, 0.6561], ["O", "2a", 0.4699, 0.3314, 0.5802], ["N", "2a", 0.1368, 0.9019, 0.9181], ["N", "2a", 0.2916, 0.1292, 0.7628]], "relaxed_in": "r²SCAN+rVV10", "starting_structure": "a measured one from the Crystallography Open Database"}, "ground_state": {"method": "r²SCAN+rVV10", "program": "our DFT code", "energy_above_hull_meV_per_atom": 244, "magnetic_order": "none"}, "notes_on_the_results": {"notes": ["The remaining notes are on the crystal's structure and ground state.", "Its volume ends 8% smaller than in the measured structure from which it began. The calculation leaves out thermal and zero-point expansion.", "Another structure of this formula, a measured one (COD 2237770) in space group P2_1/m, made of separate C₅H₄O₂N₂ molecules whose atoms are bonded differently, lies 15 meV per atom below the crystal."]}, "run_times": {"this_property": ["Our DFT code, r²SCAN+rVV10 single point with Bader charges (26 atoms, 160 k-points): 14 s on 16 vCPUs (AMD EPYC)."]}}